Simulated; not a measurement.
{"formula": "PbCd(SeO3)2", "space_group": "R-3", "property": "Bader charges", "method": {"name": "r²SCAN, with Bader's analysis of the density", "program": "our DFT code", "known_error": "In our tests on over 100 crystals, our DFT code's and VASP's mean charges of an element differed by 0.01 e in the median, and by about 0.3 e at most, in perchlorates, where our DFT code's match a calculation with all the electrons."}, "notes": ["A Bader charge is not an oxidation state: in a salt it's usually smaller, and in an alloy it also counts how the atoms share the space.", "Our own script averages the atoms' charges, and gives any maximum of the density on a bond between two like atoms of a non-metal or metalloid to those atoms.", "The values leave out spin–orbit coupling.", "The remaining notes are on the crystal's structure and ground state.", "The gap in r²SCAN is typically 20 to 30% too narrow, by our tests.", "With spin–orbit coupling a gap in r²SCAN is usually too narrow, so it needn't be nearer the real one than the gap without."], "values": {"mean_charges_e": {"Pb": 1.55, "Cd": 1.36, "Se": 1.98, "O": -1.15}, "mean_basin_volumes_Å3": {"Pb": 22.8, "Cd": 14.4, "Se": 13.2, "O": 15.1}}, "structure": {"cell": {"a": 5.537, "c": 17.45}, "sites": [["Pb", "3a", 0, 0, 0], ["Cd", "3b", 0, 0, 0.5], ["Se", "6c", 0, 0, 0.2073], ["O", "18f", 0.0331, 0.4125, 0.9152]], "relaxed_in": "r²SCAN", "starting_structure": "a calculated one from the Alexandria database"}, "ground_state": {"method": "r²SCAN", "program": "our DFT code", "energy_above_hull_meV_per_atom": 61, "magnetic_order": "none"}, "run_times": {"this_property": ["Our DFT code, r²SCAN single point with Bader charges (10 atoms, 245 k-points): 16 s on 4 vCPUs (Intel Xeon)."]}}